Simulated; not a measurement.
{"formula": "PdTiO4", "space_group": "Cmmm", "property": "optical response and colour of a metal", "method": {"name": "r²SCAN", "program": "dft", "known_error": "In our tests on 21 metals, its reflectance near 633 nm missed the measured one by 4 percentage points in the median, but by 19 to 28 in copper, TiN and AuAl₂, and in an earlier test by 38 in VN."}, "notes": ["The spectrum is that of independent particles, without local fields or spin–orbit coupling. The free electrons' damping isn't calculated, but taken as 0.1 eV. The transitions between bands are smeared by 0.1 eV, and their lifetimes, which would smooth peaks and dips, are left out.", "A reflectance is a flat surface's at normal incidence, and the colour is that of its mirror reflection in daylight. They and ε are means over polarisations. The film is free-standing and has that mean ε, and the sunlight is AM1.5G. The sphere is far smaller than the wavelength, and a value for a range is a mean over photon energy.", "Correlation, which makes the electrons of a narrow d band heavier, is left out, so the real plasma energies are probably lower."], "caution": "Some of these results are doubtful; see the notes after them.", "values": {"unscreened_plasma_energy_of_free_electrons_eV": null, "polarisation_of_plasmon_and_onset": "none, as they are those of the mean ε", "lowest_plasmon_eV": null, "interband_onset_eV": 1.04, "reflectance_percent": {"450 nm": 39, "550 nm": 36, "633 nm": 34, "650 nm": 33}, "permittivity_at_633_nm": {"ε1": 14, "ε2": 3.0}, "interband_ε2": {"0.5 eV": 0.04, "0.75 eV": 0.13, "1 eV": 0.67, "1.25 eV": 3.1, "1.5 eV": 1.8, "2 eV": 3.5, "3 eV": 11, "5 eV": 9.5}, "colour_CIELAB": {"L*": 67, "a*": 0, "b*": -3, "C*": 3}, "sunlight_absorbed_by_an_opaque_piece_percent": 67, "daylight_through_a_10_nm_film_percent": 45, "width_of_hyperbolic_range_eV": 0.0, "absorption_of_a_small_sphere_in_water_um2_per_um3": {"400 to 700 nm": 6.4, "700 to 1350 nm": 1.3}, "mean_interband_ε2_from_800_to_2500_nm": 1.3}, "structure": {"cell": {"a": 6.418, "b": 6.478, "c": 3.035}, "sites": [["Pd", "2a", 0, 0, 0], ["Ti", "2c", 0.5, 0, 0.5], ["O", "4g", 0.3089, 0, 0], ["O", "4j", 0, 0.1965, 0.5]], "relaxed_in": "r²SCAN", "starting_structure": "a calculated one from the Open Quantum Materials Database"}, "ground_state": {"method": "r²SCAN", "program": "dft", "energy_above_hull_meV_per_atom": 26, "magnetic_order": "none"}, "notes_on_the_results": {"notes": ["In this method it is a semimetal, whose few free carriers depend on how the Fermi level is smeared. Their plasma energy comes out about 0.2 eV (0.3 along a, 0.2 along b and 0.1 along c), which is too rough to count as a value, and the plasmon gets none either.", "Up to 8 eV, the mean ε₂ of the transitions between bands has local peaks of 3.1 at 1.3 eV and 12 at 3.4 eV. It first reaches 1 at 1.04 eV.", "At 633 nm, depending on the polarisation, it reflects 33% along a, 33% along b and 37% along c, a contrast of 4 points.", "The absorption of a small sphere of it in water has no strong, clear peak between 0.5 and 5 eV, but rises to 50 μm² per μm³ by 5 eV. The sphere's plasmon needs ε₁ near −3.5 and a small ε₂.", "From 4.41 eV to 5.25 eV, ε₁ is negative for one polarisation and positive for another, and that is the widest of several such stretches. But to count as hyperbolic it has to be larger in size than ε₂ in both, and no such range is 0.05 eV wide. Within that stretch it comes nearest at 4.52 eV, where ε is 4.9 + 8.6i along a, −1.1 + 8.6i along b and 3.8 + 9.0i along c.", "The remaining notes are on the crystal's structure and ground state.", "The ground state's bands, in r²SCAN, touch or overlap only slightly, and that functional can close a real gap."]}, "run_times": {"this_property": ["r²SCAN single point with independent-particle optics (6 atoms, 900 k-points, 225-point k-mesh for the optics, 60 bands, k·p interpolation between the k-points): 25 s on 4 vCPUs (AMD EPYC)."]}}